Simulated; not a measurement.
{"formula": "Cu2ZnGeS4", "space_group": "I-42m", "property": "Seebeck coefficient against doping and temperature", "of": {"carriers": "holes"}, "method": {"name": "Boltzmann equation at a constant relaxation time, on HSE06's bands with spin–orbit coupling, as our own script fitted them to its levels and r²SCAN's", "program": "The DFT code and BoltzTraP2 26.3.1", "known_error": "In our tests on 16 doped crystals with gaps under 1 eV in r²SCAN, it missed 66 measured coefficients by 20 μV/K in the median, and nine in ten by under 70."}, "notes": ["BoltzTraP2 interpolated the bands from 191 k-points that symmetry leaves distinct, and misses further points near the edges by about 1 meV.", "Each mass is that of one parabolic band with as many holes and the same conductivity or Seebeck coefficient.", "The values without an axis are for grains of all orientations side by side.", "While one sign of carrier conducts, the coefficient depends on how the relaxation time changes with energy, and not on its length. The second set of values has scattering in proportion to the density of states, which in doped crystals missed measurements by more, nearly always falling short, and sometimes had the wrong sign.", "Doping only moves the Fermi level in the static crystal's bands, which is crude at 10²¹ per cm³. Phonon drag and polarons are left out, and whether the crystal can be so doped or so heated isn't calculated.", "The remaining notes are on the crystal's structure and ground state.", "r²SCAN puts Cu's and Ag's filled d levels too high, so such a compound's gap is typically 0.6 to 1.1 eV too narrow, and can close."], "caution": "Some of these results are doubtful; see the notes after them.", "values": {"net_doping_per_cm3": [1e+18, 1e+19, 1e+20, 1e+21], "seebeck_coefficient_microvolt_per_K": {"300 K": [537, 341, 163, 63], "600 K": [652, 454, 265, 119], "900 K": [724, 527, 333, 165]}, "seebeck_coefficient_with_scattering_by_density_of_states_microvolt_per_K": {"300 K": [457, 266, 103, 29], "600 K": [568, 371, 185, 56], "900 K": [633, 436, 244, 86]}, "seebeck_coefficient_by_axis_microvolt_per_K": {"a": {"300 K": [539, 343, 164, 62], "600 K": [652, 455, 265, 120], "900 K": [726, 528, 334, 167]}, "c": {"300 K": [533, 337, 161, 64], "600 K": [651, 453, 264, 118], "900 K": [721, 524, 329, 159]}}, "conductivity_over_relaxation_time_1e18_per_ohm_m_s": {"300 K": [0.037, 0.37, 3.6, 30], "600 K": [0.033, 0.33, 3.2, 29], "900 K": [0.03, 0.3, 3.0, 27]}, "conductivity_over_relaxation_time_by_axis_1e18_per_ohm_m_s": {"a": {"300 K": [0.038, 0.38, 3.6, 30], "600 K": [0.034, 0.34, 3.3, 30], "900 K": [0.031, 0.31, 3.1, 28]}, "c": {"300 K": [0.036, 0.36, 3.4, 29], "600 K": [0.032, 0.32, 3.1, 28], "900 K": [0.029, 0.29, 2.8, 26]}}, "undoped_seebeck_coefficient_microvolt_per_K": {"900 K": -447}, "undoped_seebeck_coefficient_with_scattering_by_density_of_states_microvolt_per_K": {"900 K": -881}, "undoped_seebeck_coefficient_by_axis_microvolt_per_K": {"a": {"900 K": -468}, "c": {"900 K": -398}}, "undoped_conductivity_over_relaxation_time_1e18_per_ohm_m_s": {"900 K": 0.00023}, "undoped_conductivity_over_relaxation_time_by_axis_1e18_per_ohm_m_s": {"a": {"900 K": 0.00024}, "c": {"900 K": 0.00021}}, "undoped_carriers_of_each_sign_per_cm3": {"900 K": 2000000000000000.0}, "fermi_level_below_the_valence_band_top_eV": {"300 K": [-0.09, -0.03, 0.05, 0.21], "600 K": [-0.25, -0.13, 0.0, 0.19], "900 K": [-0.43, -0.25, -0.07, 0.16]}, "conductivity_mass_in_electron_masses": {"300 K": [0.76, 0.76, 0.79, 0.95], "600 K": [0.85, 0.85, 0.87, 0.97], "900 K": [0.93, 0.93, 0.94, 1.0]}, "seebeck_mass_in_electron_masses": {"300 K": [1.4, 1.4, 1.5, 2.1], "600 K": [1.7, 1.7, 1.8, 2.2], "900 K": [2.0, 2.0, 2.0, 2.3]}, "highest_power_factor_over_relaxation_time_1e10_W_per_m_K2_s": {"300 K": 12, "600 K": 41, "900 K": 74}, "doping_at_that_power_factor_per_cm3": {"300 K": 1e+21, "600 K": 1e+21, "900 K": 1e+21}, "seebeck_coefficient_at_that_power_factor_microvolt_per_K": {"300 K": 63, "600 K": 119, "900 K": 165}, "with_a_coefficient_of_at_least_100_microvolt_per_K": {"highest_power_factor_over_relaxation_time_1e10_W_per_m_K2_s": {"300 K": 11}, "doping_at_that_power_factor_per_cm3": {"300 K": 3e+20}, "seebeck_coefficient_at_that_power_factor_microvolt_per_K": {"300 K": 101}}, "gap_of_these_bands_eV": 1.64}, "structure": {"cell": {"a": 5.28, "c": 10.626}, "sites": [["Cu", "4d", 0, 0.5, 0.25], ["Zn", "2a", 0, 0, 0], ["Ge", "2b", 0, 0, 0.5], ["S", "8i", 0.2422, 0.2422, 0.373]], "relaxed_in": "r²SCAN", "starting_structure": "a calculated one from the Materials Project"}, "ground_state": {"method": "r²SCAN", "program": "dft", "energy_above_hull_meV_per_atom": 0, "magnetic_order": "none"}, "notes_on_the_results": {"notes": ["The bands are r²SCAN's, corrected by a fit to HSE06's own levels at 45 k-points. Near the edges the fit misses a point that is left out of it by about 3 meV, on average.", "The bands have a gap of 1.64 eV, against a gap of 0.76 eV in r²SCAN with spin–orbit coupling.", "Within 0.3 eV of their top, the valence bands have maxima at Γ (one valley), at Γ (one valley, 0.02 eV lower) and at Γ (one valley, 0.27 eV lower).", "The undoped values hang on the gap, and the coefficient above all on the assumption that electrons and holes have the same relaxation time. At 900 K they hold only for a perfect crystal, since a real one's defects can outnumber so few carriers. At 900 K the coefficient can be tens of μV/K off, since the sums count no state over 18 kT from the Fermi level. At 300 and 600 K the gap is too wide for the sums to give them.", "The highest power factor is sought among the dopings of 10¹⁷ to 10²¹ per cm³ that give the coefficient the carriers' own sign, and leave the Fermi level within 0.5 eV of the gap. At 300, 600 and 900 K it is still rising at one of those limits. At 300 K its coefficient is under 100 μV/K in size, so the carriers' own conduction of heat would leave a poor thermoelectric."]}, "run_times": {"this_property": ["r²SCAN+SOC single point with band energies, 4 runs (8 atoms, 147 k-points): from 17 s (bands at 30 k-points) to 49 s (bands at 108 k-points) on 16 vCPUs, summing to 2.1 min.", "r²SCAN+SOC single point with band energies, 2 runs (8 atoms, 147 k-points): 82 s (bands at 3 k-points) and 83 s (bands at 8 k-points) on 4 vCPUs (Intel Xeon).", "Gaussian-process model of a hybrid's correction to the bands, 3 runs: 2 to 3 s each on 4 vCPUs (AMD EPYC), summing to 7 s.", "HSE06+SOC single point with band energies, 2 runs (8 atoms, 32 k-points, light settings): 4.6 min (bands at 16 k-points) and 13 min (bands at 21 k-points) on 16 vCPUs.", "BoltzTraP2, band interpolation and Boltzmann transport (8 atoms, 8 bands, 191 irreducible k-points): 18 s on 4 vCPUs (AMD EPYC).", "BoltzTraP2, band interpolation and search for valleys (8 atoms, 8 bands, 191 irreducible k-points): 22 s on 4 vCPUs (AMD EPYC).", "Together these used 5.5 vCPU-hours."]}}